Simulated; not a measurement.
{"formula": "RbKFeCl4", "space_group": "P2_1", "property": "magnetic ground state among collinear orders", "method": {"name": "r²SCAN+U+rVV10 (U = 2.5 eV on Fe)", "program": "dft", "known_error": "On oxides and halides with a U in our tests, it told rightly whether a magnet has a net moment or is an antiferromagnet in 158 of 184, missed measured ordered moments by 0.3 μB on average, and gave an order to 10 of 11 that really have none. Its competing phases and elements may have used any of our builds. Put on one zero, their energies agreed within 0.13 meV per atom in nine of ten, but about one magnetic run in fifty ended in another state."}, "notes": ["The moments are spins alone, and a site's is that within a sphere whose radius is about 0.4 of its atom's shortest bond.", "A label such as Cl1 counts that element's sites, in the structure's order.", "In our tests on five chlorides and bromides, the gap in r²SCAN with a U was up to 1.5 eV too narrow.", "With a U, an order of the d orbitals can distort a crystal far more than it really does."], "caution": "Some of these results are doubtful; see the notes after them.", "values": {"magnetic_order": "antiferromagnetic", "kind_of_order_is_decided_in_this_method": false, "net_moment_μB_per_formula_unit": 0.0, "site_moments_μB": {"Fe": [3.48, -3.48], "Cl1": [0.04, -0.04], "Cl2": [0.04, -0.04], "Cl3": [0.04, -0.04], "Cl4": [0.04, -0.04]}, "list_of_orders": [{"order": "spins opposed in half of the Fe–Fe pairs at 5.48 Å, half at 6.40 Å, half at 6.43 Å and all at 7.00 Å", "energy_meV_per_magnetic_atom": -0.5}, {"order": "spins opposed in half of the Fe–Fe pairs at 5.48 Å, half at 6.40 Å, half at 6.43 Å and none at 7.00 Å", "energy_meV_per_magnetic_atom": -0.5}, {"order": "the ground state's order (spins opposed in all of the Fe–Fe pairs at 5.48 Å, all at 6.40 Å, all at 6.43 Å and none at 7.00 Å)", "energy_meV_per_magnetic_atom": -0.4}, {"order": "spins opposed in all of the Fe–Fe pairs at 5.48 Å, all at 6.40 Å, none at 6.43 Å and all at 7.00 Å", "energy_meV_per_magnetic_atom": -0.4}, {"order": "parallel spins", "energy_meV_per_magnetic_atom": 0}]}, "structure": {"cell": {"a": 7.002, "b": 7.038, "c": 8.862, "beta": 109.01}, "sites": [["Rb", "2a", 0.2266, 0, 0.4312], ["K", "2a", 0.2861, 0.9988, 0.9474], ["Fe", "2a", 0.2721, 0.5174, 0.1927], ["Cl", "2a", 0.0852, 0.5703, 0.9299], ["Cl", "2a", 0.089, 0.5161, 0.3667], ["Cl", "2a", 0.4859, 0.2574, 0.2466], ["Cl", "2a", 0.4881, 0.2609, 0.7475]], "relaxed_in": "r²SCAN+U+rVV10 (U = 2.5 eV on Fe)", "starting_structure": "a calculated one from the Alexandria database"}, "ground_state": {"method": "r²SCAN+U+rVV10", "program": "dft", "energy_above_hull_meV_per_atom": 35}, "notes_on_the_results": {"notes": ["By their coarse meshes of k-points, the list's energies can be several meV off.", "The lowest orders that were compared lie within 1 meV per magnetic atom of each other, so in this method the crystal would order only below about 10 K, if at all, unless other pairs of spins couple more strongly.", "The crystal's relaxation began in space group P2_1/m with 14 atoms in the primitive cell, and didn't keep that symmetry.", "The magnetic order is undecided, since the lowest states are too close to rank with confidence. One of them has a net moment of 4.0 μB per formula unit, and the values are for another. Spins are opposed in all of the Fe–Fe pairs at 5.48 Å and in all at 6.40 Å. The spins form alternating (010) layers, 3.5 Å apart.", "This is the lowest state found from 11 collinear starts. The list's distances and energies, per Fe, are from rougher runs with fewer k-points, on the structure relaxed from parallel spins. With the full k-points, and relaxed only where that promised a gain, this state lies 0.4 meV per Fe below parallel spins. Relaxing this order promised next to no gain, so its structure is the one to which the parallel start relaxed. The order that is lowest in the list has no final run to set against this one, so the pattern of the opposed spins is in doubt. The list leaves out further states, from −0.4 up.", "The electrons with a U may settle in several states, and this is the lowest that a search found in this cell. The orbitals with a U have less symmetry than the starting structure, and the atoms were free to follow. A run that starts from free atoms' orbitals, with high parallel spins, ends instead in another insulating state. That lies 2 meV per atom above the lowest state that a search of the orbitals finds, with both on a starting guess that a learned potential had relaxed and DFT hadn't."]}}